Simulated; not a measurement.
{"formula": "PdSe2", "space_group": "Pbca", "property": "the optical frequencies, with the atoms that move in each", "method": {"name": "lattice dynamics at Γ, starting from the crystal as relaxed in BEEF-vdW", "program": "VASP 6.6.1", "run_in": "BEEF-vdW", "as_run": ["VASP calculated the vibrations at Γ from displacements in BEEF-vdW, for the relaxed crystal."], "in_general": "The harmonic frequencies at the zone centre of the primitive cell are calculated in the ground state's own method and magnetic order, for a metal or an insulator. They leave out the longitudinal shift, anharmonicity and the rest of the zone, so they can't show that a crystal is stable. Against 15 or more crystals' measurements, r²SCAN's and HSE06's highest frequency was typically 2 or 3% off, more if soft. Our DFT code gives the force constants, or VASP the forces on displaced atoms, from which our own scripts take them. The scripts impose the crystal's symmetry and the acoustic sum rule, and find the modes."}, "notes": ["VASP calculated the vibrations at Γ from displacements in BEEF-vdW, for the relaxed crystal."], "caution": "Some of these results are doubtful; see the notes after them.", "values": {"lowest_optical_vibration_at_Γ_in_cm⁻¹": 16, "highest_vibration_at_Γ_without_the_longitudinal_shift_in_cm⁻¹": 249}, "structure": {"cell": {"a": 5.842, "b": 5.989, "c": 8.353}, "sites": [["Pd", "4a", 0, 0, 0], ["Se", "8c", 0.1099, 0.1178, 0.4106]], "relaxed_in": "BEEF-vdW", "starting_structure": "a measured one from the Crystallography Open Database"}, "notes_on_the_results": {"notes": ["Optical vibrations at Γ in cm⁻¹, each with the element that has the largest share of its kinetic energy: 16 (59% Se), 22 (59% Se), 34 (56% Pd), 75 (90% Pd), 76 (92% Pd), 92 (95% Se), 93 (97% Se), 110 (60% Se), 112 (53% Se), 120 (51% Se), 122 (59% Se), 123 (54% Se), 124 (52% Se), 134 (100% Se), 135 (100% Se), 136 (100% Se), 137 (100% Se), 185 (100% Se), 186 (100% Se), 192 (62% Pd), 192 (61% Pd), 201 (100% Se), 203 (64% Pd), 203 (64% Pd), 203 (100% Se), 225 (58% Pd), 227 (58% Pd), 230 (56% Pd), 230 (56% Pd), 239 (100% Se), 240 (100% Se), 249 (100% Se), 249 (100% Se). In a polar crystal these are the transverse frequencies.", "The lowest frequency is too near zero to tell whether the crystal would distort, since for such a vibration a real one under 20 cm⁻¹ can't be told from an imaginary one.", "Each element's frequency in cm⁻¹, if one of its atoms moved in every primitive cell, all in step, with the other atoms held, as a root mean square over sites and directions: Pd 149 and Se 168. The root mean square of all the frequencies at Γ, with the three acoustic ones as zero, is 162 cm⁻¹."], "on_the_method": {"caveats": ["The lowest frequency is too near zero to tell whether the crystal would distort, since for such a vibration a real one under 20 cm⁻¹ can't be told from an imaginary one."]}}, "run_times": {"this_calculation": ["VASP, BEEF-vdW forces in one displaced cell for Γ phonons, 18 runs (12 atoms): from 4.9 min (150 k-points) to 32 min (490 k-points) on 16 vCPUs, summing to 3.4 h."]}}